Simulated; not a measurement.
{"formula": "C17H17BrO5", "space_group": "P2_1", "property": "orbital make-up of the electronic states", "method": {"name": "r²SCAN+rVV10, with Löwdin's projections of the states", "program": "our DFT code", "known_error": "In our tests on 61 crystals, our DFT code and VASP agreed within 0.05 eV on a centre and 1 point on a share nine times in ten, but another choice of orbitals often changes a share by 10 to 60% of itself, and typically moves a centre by 0.1 eV, or by 0.3 for an early metal's d and 0.7 for a metal's p."}, "notes": ["Our DFT code projects the states on free atoms' orbitals, made orthogonal by Löwdin's method, and our own script averages over energy, so counts and shares are approximate.", "A shell's centre is the mean energy of the middle 80% of its filled states, over all its element's atoms, and its marks are the means around their 10% and 90% points. Its count includes its share of the bonds, so a formally empty shell has one too.", "What a shell has below the lowest energy that is counted, as in the 2s bands of N, O and F, is left out, so its count can be short.", "Energies are from the valence-band top, and states are counted down to −12 eV. A shell may have gaps between its marks, so its centre is a mean and needn't be a level. Weight in a distant band can pull a mark far out, and the centre too.", "The shares of the highest filled and the lowest empty state are means over any states that are degenerate with them. Those within 0.3 eV can differ, since a flatter band nearby can outweigh that state.", "The rest of the states lies in shells that aren't named, such as most elements' outer s, or in no orbital, as between the atoms.", "These states are calculated without spin–orbit coupling, which would split Br 4p.", "The remaining notes are on the crystal's structure and ground state.", "In a crystal of molecules, the gap in r²SCAN+rVV10 was typically 35 to 45% narrower than by G₀W₀ in our tests."], "structure": {"cell": {"a": 7.282, "b": 9.179, "c": 11.758, "beta": 107.71}, "sites": [["C", "2a", 0.0074, 0, 0.1751], ["C", "2a", 0.015, 0.2721, 0.7219], ["C", "2a", 0.0363, 0.4259, 0.7367], ["C", "2a", 0.0424, 0.6922, 0.1813], ["C", "2a", 0.0791, 0.8114, 0.6774], ["C", "2a", 0.0809, 0.9337, 0.0831], ["C", "2a", 0.1017, 0.5311, 0.659], ["C", "2a", 0.1362, 0.6697, 0.7409], ["C", "2a", 0.1668, 0.7835, 0.1244], ["C", "2a", 0.2969, 0.4848, 0.6465], ["C", "2a", 0.3901, 0.3257, 0.2015], ["C", "2a", 0.3983, 0.3275, 0.321], ["C", "2a", 0.4479, 0.0619, 0.6543], ["C", "2a", 0.4552, 0.0624, 0.7736], ["C", "2a", 0.4642, 0.4438, 0.1559], ["C", "2a", 0.4788, 0.4453, 0.3941], ["C", "2a", 0.4923, 0.4446, 0.5232], ["H", "2a", 0.0081, 0.0993, 0.5091], ["H", "2a", 0.0402, 0.4264, 0.9999], ["H", "2a", 0.0669, 0.3085, 0.3835], ["H", "2a", 0.0934, 0.1607, 0.8859], ["H", "2a", 0.0917, 0.9002, 0.741], ["H", "2a", 0.1159, 0.5915, 0.2192], ["H", "2a", 0.175, 0.8358, 0.6244], ["H", "2a", 0.1881, 1.0047, 0.0637], ["H", "2a", 0.1902, 0.7252, 0.0491], ["H", "2a", 0.286, 0.6702, 0.7976], ["H", "2a", 0.3076, 0.8, 0.1901], ["H", "2a", 0.3292, 0.2333, 0.1455], ["H", "2a", 0.3414, 0.2355, 0.3574], ["H", "2a", 0.3758, 0.1508, 0.5975], ["H", "2a", 0.3969, 0.1533, 0.8102], ["H", "2a", 0.3986, 0.0206, 0.426], ["H", "2a", 0.4718, 0.8369, 0.4369], ["O", "2a", 0.0251, 0.6425, 0.8256], ["O", "2a", 0.047, 0.0452, 0.4486], ["O", "2a", 0.0509, 0.2072, 0.6391], ["O", "2a", 0.3047, 0.4867, 0.5348], ["O", "2a", 0.4335, 0.4543, 0.7322], ["Br", "2a", 0.4596, 0.4407, 0.9935]], "relaxed_in": "r²SCAN+rVV10", "starting_structure": "a measured one from the Crystallography Open Database"}, "values": {"filled_shells": {"C 2p": {"electrons_per_atom": 2.7, "centre_eV": -4.82, "lower_mark_eV": -9.2, "upper_mark_eV": -1.3}, "H 1s": {"electrons_per_atom": 0.7, "centre_eV": -5.14, "lower_mark_eV": -9.7, "upper_mark_eV": -2.4}, "O 2p": {"electrons_per_atom": 4.5, "centre_eV": -3.79, "lower_mark_eV": -8.1, "upper_mark_eV": -0.4}, "Br 4p": {"electrons_per_atom": 5.0, "centre_eV": -2.18, "lower_mark_eV": -5.3, "upper_mark_eV": -0.7}}, "shares_within_0.3_eV_of_the_valence_band_top_percent": {"O 2p": 51, "C 2p": 38, "Br 4p": 5, "H 1s": 3, "the rest": 3}, "shares_within_0.3_eV_of_the_conduction_band_bottom_percent": {"C 2p": 65, "O 2p": 24, "H 1s": 7, "the rest": 3}, "shares_of_the_highest_filled_state_percent": {"O 2p": 55, "C 2p": 34, "Br 4p": 5, "H 1s": 3, "the rest": 3}, "shares_of_the_lowest_empty_state_percent": {"C 2p": 68, "O 2p": 20, "H 1s": 7, "the rest": 4}}, "ground_state": {"method": "r²SCAN+rVV10", "program": "our DFT code", "energy_above_hull_meV_per_atom": 213, "magnetic_order": "none"}, "run_times": {"this_property": ["Our DFT code, r²SCAN+rVV10 single point with density of states (80 atoms, 36 k-points, 240-point k-mesh for the density of states): 7.6 min on 16 vCPUs (Intel Xeon)."]}}